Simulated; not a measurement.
{"formula": "C6H3N2SBr", "space_group": "P-1", "property": "doping limits", "method": {"name": "r²SCAN+rVV10 supercells of the charged native defects, at one k-point, corrected for their size, and set against HSE06's band edges", "program": "VASP 6.6.1, with our DFT code for the band edges and the permittivity, and pydefect 0.10.1 for the correction", "known_error": "Where two crystals' limits differed by 0.75 eV or more, the one with the lower value had reached the higher measured carrier density in 26 of 26 p-type pairs, mostly against three oxides, and 36 of 47 n-type ones, and in wide gaps the limits can be too hopeful by 0.7 eV or more."}, "notes": ["A limit is the Fermi level at which the first of these native defects costs nothing, and says nothing of whether a dopant dissolves or is shallow. The growth may be as rich in Br as the element is at 0 K, and isn't limited by the hot gas.", "The remaining notes are on the crystal's structure and ground state.", "In a crystal of molecules, the gap in r²SCAN+rVV10 was typically 35 to 45% narrower than by G₀W₀ in our tests."], "caution": "Some of these results are doubtful; see the notes after them.", "values": {"host_band_gap_eV": 3.25, "p_type_limit_above_valence_band_eV": 1.4, "n_type_limit_below_conduction_band_eV": 0.69, "growth_for_these_limits": "the only one that competing phases leave"}, "structure": {"cell": {"a": 6.982, "b": 7.142, "c": 7.582, "alpha": 68.84, "beta": 76.25, "gamma": 69.36}, "sites": [["C", "2i", 0.1661, 0.0702, 0.2378], ["C", "2i", 0.1914, 0.2553, 0.0927], ["C", "2i", 0.2012, 0.8892, 0.1953], ["C", "2i", 0.2539, 0.2609, 0.9057], ["C", "2i", 0.2625, 0.8874, 0.0043], ["C", "2i", 0.2908, 0.0762, 0.8589], ["H", "2i", 0.1224, 0.0733, 0.3839], ["H", "2i", 0.1641, 0.3949, 0.1322], ["H", "2i", 0.2769, 0.4016, 0.7961], ["N", "2i", 0.3053, 0.7253, 0.9374], ["N", "2i", 0.3563, 0.0499, 0.6852], ["S", "2i", 0.378, 0.8088, 0.7125], ["Br", "2i", 0.1789, 0.6375, 0.3869]], "relaxed_in": "r²SCAN+rVV10", "starting_structure": "a measured one from the Crystallography Open Database"}, "ground_state": {"method": "r²SCAN+rVV10", "program": "our DFT code", "energy_above_hull_meV_per_atom": 332, "magnetic_order": "none"}, "notes_on_the_results": {"notes": ["The limits are from vacancies of C, H, N, S and Br; interstitial C, H, N, S and Br; the antisites C on H, C on N, C on S, C on Br, H on C, H on N, H on S, H on Br, N on C, N on H, N on S, N on Br, S on C, S on H, S on N, S on Br, Br on C, Br on H, Br on N and Br on S. Of the sites of C, only three were calculated. Net charges are in brackets, with any spin. The elements' usual charges are no guide here, so each is taken with its electrons paired at growing charges of both signs, up to one that is too great for it, and beyond 4 only as far as its ions' full charges lead. Unpaired electrons are tried where one of those states has a level for them. A listed state needn't be the defect's stable one anywhere in the gap, and at a high charge may include carriers that the host traps beside it. A defect that rebuilds its bonds in a way that wasn't calculated may cost less, which would make a limit too hopeful. The supercell has 104 atoms, and its images lie 11.3 Å apart. There, at one mean-value k-point, away from Γ, VASP relaxed 521 defect structures with PBEsol, and then, with r²SCAN+rVV10, each defect's best at each charge that it held. A relaxation stops, often at its first step in the second functional, once it is predicted to gain under 4 meV more in the first or 8 meV in the second, and that gain is counted. One that runs out of steps may have up to 50 meV left. The size correction (after Kumagai and Oba) uses a static permittivity of 2.6 to 4.1 by axis.", "Aligned by the mean electrostatic potential, HSE06's valence-band top lies 0.34 eV below r²SCAN+rVV10's, and its conduction-band bottom 0.36 eV above r²SCAN+rVV10's, whose gap is 2.55 eV with the supercell's settings. The chemical potentials are bounded by the crystal's competing phases, calculated in our DFT code with r²SCAN+rVV10 at 0 K, and by H₂ and N₂ at 1000 K and 1 bar, with free energies from CODATA and the NIST-JANAF tables. Any lower form of its own formula is ignored. These energies put the crystal 327 meV per atom above its competing phases of other formulas, so it is taken as level with them, which narrows the chemical potentials' range or fixes them. No growth is in equilibrium with so unstable a crystal. Its own atoms' chemical potentials are on average 0.33 eV higher than those that are used, and one element's may be many times that, which could shift a limit either way.", "p-type limit: 1.40 eV, counted from the valence-band top into the gap. With the Fermi level there, N on C (+) costs nothing. This is with chemical potentials, counted from the elements at 0 K, of 0.00 eV for C, −0.87 eV for H, 0.00 eV for N, 0.00 eV for S and −0.10 eV for Br, in equilibrium with elemental C, elemental S, solid S₂Br₂ from the Materials Project and solid NH₄Br from the Materials Project. By these energies the crystal can't form from H₂ and N₂ at 1000 K and 1 bar (−0.71 eV for H and −1.03 eV for N).", "In that growth, with the Fermi level at the valence-band top, the formation energies, in the order in which the donors would pin it, are −1.40 eV for N on C (+), −0.56 eV for S on N (+), −0.48 eV for interstitial H (+), −0.50 eV for S on C (2+), −0.20 eV for S on C (+, spin 1/2), 0.38 eV for S on H (+), 1.12 eV for Br on N (2+), 1.47 eV for H on N (2+), 0.80 eV for N on H (+, spin 1/2), 0.84 eV for Br on N (+, spin 1/2), 0.93 eV for H on N (+, spin 1/2), 0.97 eV for interstitial Br (+), 2.18 eV for interstitial S (2+), 2.28 eV for N on H (2+), 2.34 eV for interstitial C (2+), 1.19 eV for S on Br (+, spin 1), 2.40 eV for Br on C (2+, spin 1/2), 4.17 eV for Br on C (3+), 1.50 eV for interstitial S (+, spin 1/2), 1.57 eV for interstitial N (+), 1.73 eV for interstitial C (+, spin 1/2), 1.78 eV for C on H (+, spin 1), 1.83 eV for H on C (+), 2.27 eV for the N vacancy (+), 2.33 eV for Br on S (+), 2.34 eV for the H vacancy (+), 5.20 eV for N on Br (2+), 2.87 eV for Br on C (+), 2.89 eV for the Br vacancy (+), 3.23 eV for C on N (+), 3.24 eV for N on S (+), 3.70 eV for H on S (+) and 4.35 eV for C on Br (+). Where a defect costs more at a greater charge, by these energies it never takes that charge with the Fermi level in the gap. For interstitial N (3+), C on H (3+), a lower form of C on N (+), a lower form of N on H (2+) and a lower form of Br on C (+) there is only a rough estimate from PBEsol, by which each would pin the Fermi level later. N on C (+) has 1 H at 1.05 Å, where C had 1 H at 1.08 Å, and lies 0.6 Å off the site, and 2 H atoms have moved 0.8 Å off their sites.", "n-type limit: 0.69 eV, counted from the conduction-band bottom into the gap. With the Fermi level there, N on C (−) costs nothing. This is in the same growth.", "In that growth, with the Fermi level at the conduction-band bottom, the formation energies, in the order in which the acceptors would pin it, are −0.69 eV for N on C (−), −0.26 eV for interstitial H (−), −0.13 eV for S on Br (−), −0.10 eV for H on C (−), −0.03 eV for S on H (−), 0.25 eV for the C vacancy (−, spin 1/2), 0.81 eV for the C vacancy (2−), 0.56 eV for N on S (−), 0.61 eV for interstitial Br (−), 0.67 eV for S on N (−), 1.32 eV for the H vacancy (−), 2.81 eV for N on H (2−), 1.42 eV for N on H (−, spin 1/2), 1.48 eV for H on N (−, spin 1/2), 3.04 eV for Br on N (2−), 3.05 eV for H on C (2−, spin 1/2), 1.56 eV for Br on N (−, spin 1/2), 3.12 eV for H on N (2−), 1.62 eV for C on N (−), 1.64 eV for the N vacancy (−), 3.39 eV for C on S (2−), 3.42 eV for interstitial C (2−), 5.18 eV for H on C (3−), 1.92 eV for interstitial N (−), 2.05 eV for C on S (−, spin 1/2), 2.28 eV for C on H (−), 2.38 eV for the Br vacancy (−), 2.44 eV for interstitial C (−, spin 1/2), 2.66 eV for Br on C (−), 2.77 eV for H on S (−), 3.48 eV for Br on S (−) and 4.48 eV for C on Br (−, spin 1). Where a defect costs more at a greater charge, by these energies it never takes that charge with the Fermi level in the gap. For the S vacancy (2−), a lower form of interstitial Br (−) and S on C (2−) there is only a rough estimate from PBEsol, by which each would pin the Fermi level later. N on C (−) has 2 C at 1.32 to 1.35 Å, where C had 2 C at 1.37 to 1.41 Å, and lies 0.9 Å off the site, and 2 H atoms have moved 0.8 to 0.9 Å off their sites.", "HSE06 often falls short in a gap this wide. DD-RSH-CAM, a hybrid whose exact exchange follows the crystal's screening in r²SCAN, puts the band edges 4.5 eV apart, by our DFT code and without spin–orbit coupling. With its edges in place of HSE06's, the same defects would give a p-type limit of 2.00 eV and an n-type limit of 1.31 eV. In our tests on four oxides and nitrides, published n-type limits lay within about 0.2 eV of DD-RSH-CAM's, and three p-type ones between the two hybrids'.", "The C vacancy (2+), the C vacancy (+), the H vacancy (3+), the H vacancy (2+), the N vacancy (3+), the N vacancy (2+), the S vacancy (2+), the S vacancy (+), the Br vacancy (3+), the Br vacancy (2+), interstitial C (4+), interstitial C (3+), interstitial H (3+), interstitial H (2+), interstitial S (4+), interstitial S (3+), interstitial Br (3+), interstitial Br (2+), C on H (2+), C on N (3+), C on N (2+), C on S (2+), C on S (+), C on Br (3+), H on C (3+), H on C (2+), H on N (4+), H on N (3+), H on S (3+), H on S (2+), H on Br (2+), H on Br (+), N on C (3+), N on C (2+), N on H (4+), N on H (3+), N on S (3+), N on S (2+), N on Br (4+), N on Br (3+), N on Br (+), S on C (4+), S on C (3+), S on H (3+), S on H (2+), S on N (3+), S on N (2+), S on Br (3+), S on Br (2+), Br on H (2+), Br on H (+), Br on N (4+), Br on N (3+), Br on S (3+) and Br on S (2+) are left out, since each doesn't hold that charge here, and takes electrons from the valence band or from distant atoms. The C vacancy (4−), the C vacancy (3−), the H vacancy (3−), the H vacancy (2−), the N vacancy (3−), the N vacancy (2−), the S vacancy (4−), the Br vacancy (3−), the Br vacancy (2−), interstitial C (4−), interstitial C (3−), interstitial H (3−), interstitial H (2−), interstitial N (3−), interstitial N (2−), interstitial S (2−), interstitial S (−), interstitial Br (3−), C on H (3−), C on H (2−), C on N (3−), C on N (2−), C on S (4−), C on S (3−), C on Br (3−), C on Br (2−), H on N (4−), H on N (3−), H on S (3−), H on S (2−), H on Br (2−), H on Br (−), N on C (3−), N on C (2−), N on H (4−), N on H (3−), N on S (3−), N on S (2−), N on Br (2−), S on C (4−), S on C (3−), S on H (3−), S on H (2−), S on N (3−), S on N (2−), S on Br (3−), S on Br (2−), Br on C (3−), Br on C (2−), Br on H (2−), Br on H (−), Br on N (4−), Br on N (3−), Br on S (3−) and Br on S (2−) are left out, since each doesn't hold that charge here, and gives electrons to the conduction band or to distant atoms. Whether a defect holds a charge was tested only in PBEsol or r²SCAN, so a state that is left out might be held with the Fermi level between r²SCAN's band edge and HSE06's. A hole or an electron in a wide orbital that is made of a band's own states is taken to move with that band's edge from r²SCAN to HSE06. The formation energies above include that change, which is 0.67 eV for N on H (2+), 0.67 eV for N on S (+), 1.35 eV for N on Br (2+), 0.34 eV for S on Br (+, spin 1), 0.72 eV for H on C (3−), 0.72 eV for H on N (2−), 0.72 eV for N on H (2−) and 0.72 eV for Br on N (2−)."]}, "run_times": {"this_property": ["Our DFT code, r²SCAN single point, 2 runs (26 atoms): 5 s (36 k-points) and 12 s (120 k-points) on 16 vCPUs (AMD EPYC).", "Our DFT code, r²SCAN single point with band energies, 4 runs (26 atoms): from 7 s (36 k-points, bands at 44 k-points) to 12 s (36 k-points, bands at 145 k-points) on 16 vCPUs, summing to 36 s.", "Our DFT code, HSE06 single point with band energies (26 atoms, 36 k-points, bands at 3 k-points): 2.4 min on 16 vCPUs (Intel Xeon).", "Our DFT code, r²SCAN DFPT Γ-point phonons, permittivity and Born charges with their ground state (26 atoms, 48 k-points, further k-points of its own for the field's response): 69 s on 16 vCPUs (Intel Xeon).", "pydefect, finite-size charge corrections, 591 runs: 1 to 5 s each on 4 vCPUs, summing to 23 min.", "Our DFT code, r²SCAN DFPT permittivity and Born charges with their ground state (26 atoms, 48 k-points, further k-points of its own for the field's response): 22 s on 16 vCPUs (Intel Xeon).", "Our DFT code, RPA@r²SCAN dielectric matrix at one q-point with its ground state (26 atoms, 2 k-points, 1,365 empty bands, 150 eV screening cutoff): 44 s on 16 vCPUs (Intel Xeon).", "Our DFT code, DD-RSH-CAM single point (26 atoms, 36 k-points): 3.6 min on 16 vCPUs (Intel Xeon).", "Our DFT code, DD-RSH-CAM's screened stand-in single point with band energies (26 atoms, 36 k-points, bands at 3 k-points): 3.4 min on 16 vCPUs (Intel Xeon).", "Its runs, timed or not, include those on the perfect crystal, and any on an element, but not those behind its hull of competing phases."]}}